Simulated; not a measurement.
{"formula": "RuNb3S6", "space_group": "P6_322", "property": "a calculation that gave no result", "of": {"calculation": "magnetocrystalline anisotropy", "settings": {"functional": "r2SCAN", "self-consistent": false}}, "method": {"name": "magnetocrystalline anisotropy, for the crystal as relaxed in r²SCAN", "program": "dft"}, "caution": "The crystal's structure or ground state is in some doubt; see the notes after the results.", "structure": {"cell": {"a": 5.789, "c": 11.918}, "sites": [["Ru", "2c", "1/3", "2/3", 0.25], ["Nb", "2a", 0, 0, 0], ["Nb", "4f", "1/3", "2/3", 0.5029], ["S", "12i", 0.002, 0.3342, 0.3688]], "relaxed_in": "r²SCAN", "starting_structure": "a calculated one from the Open Quantum Materials Database"}, "ground_state": {"method": "r²SCAN", "program": "dft", "energy_above_hull_meV_per_atom": 0, "magnetic_order": "antiferromagnetic"}, "notes_on_the_results": {"notes": ["The anisotropy is not settled, since the spins' response to spin–orbit coupling could not be solved.", "The remaining notes are on the crystal's structure and ground state.", "Only some starts reach its moments, and DFT often gives such a metal moments that the real one lacks, so this one's may not be real."]}, "run_times": {"this_calculation": ["r²SCAN single point with force-theorem magnetic anisotropy, stopped by an error (20 atoms, 196 k-points, spin-polarised): 2.7 min on 16 vCPUs (AMD EPYC)."]}}